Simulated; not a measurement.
{"formula": "Bi2CuFeO6", "space_group": "R3", "property": "piezoelectric response", "method": {"name": "r²SCAN+U (U = 2.5 eV on Fe), from the Berry phases and stresses of strained cells, the Born charges and the vibrations at Γ, at 0 K, with those charges from Berry phases, and with the electronic permittivity in HSE06, in its magnetic order", "program": "dft", "known_error": "In our tests of r²SCAN on three crystals like wurtzite, d₃₃ was 2 to 20% from the measured one, and a soft crystal's coefficients, or those whose electrons' and atoms' parts largely cancel, can be much further off; none of those tests was on a magnet."}, "notes": ["Perturbation theory here doesn't take r²SCAN with spin, so the electronic permittivity, on which k² and g rest in part, is HSE06's. In our tests HSE06's electronic permittivity was 5% below the measured one in MnO, and 7 to 25% below PBEsol+U's in four oxides.", "The coefficients are the independent ones of one domain, in Voigt's notation, with x along a and y in the plane of a and b. e is for a held strain, and d for a free crystal. Both change sign in the inverted crystal.", "The values leave out spin–orbit coupling.", "The remaining notes are on the crystal's structure and ground state.", "r²SCAN binds monovalent Cu in oxides too weakly against divalent Cu and the metal, by about 0.1 eV for each Cu atom in our test against measurement. So it makes Cu₂O unstable against CuO and Cu, though the real one is stable.", "r²SCAN+U can choose the wrong magnetic order, or give one to a crystal that really has none."], "caution": "The crystal's structure or ground state is in some doubt; see the notes after the results.", "values": {"largest_longitudinal_e_C_per_m2": 4.0, "largest_longitudinal_d_pC_per_N": 33.6, "largest_shear_d_pC_per_N": 62.1, "size_of_hydrostatic_d_pC_per_N": 22.3, "largest_longitudinal_g_mV_m_per_N": 66.6, "largest_thickness_coupling_k2_percent": 21.6, "largest_shear_thickness_coupling_k2_percent": 21.5, "largest_clamped_film_e31f_C_per_m2": 2.71, "largest_harvesting_figure_GPa": 12.7, "e_C_per_m2": {"e11": -0.24, "e14": 0.22, "e15": 2.5, "e22": 1.11, "e31": 1.97, "e33": 3.19}, "d_pC_per_N": {"d11": -3.4, "d14": 4.7, "d15": 52.6, "d22": 16.2, "d31": 2.5, "d33": 17.4}, "elastic_constants_GPa": {"C11": 233, "C12": 121, "C13": 63.0, "C33": 166, "C44": 56.1, "C14": 13.5, "C15": 1.5}}, "structure": {"cell": {"a": 5.531, "c": 13.688}, "sites": [["Bi", "3a", 0, 0, 0], ["Bi", "3a", 0, 0, 0.4978], ["Cu", "3a", 0, 0, 0.7181], ["Fe", "3a", 0, 0, 0.222], ["O", "9b", 0.1104, 0.3519, 0.7897], ["O", "9b", 0.1132, 0.7639, 0.29]], "relaxed_in": "r²SCAN+U (U = 2.5 eV on Fe)", "starting_structure": "a calculated one, made by putting other elements into a structure from the Materials Project or the Crystallography Open Database and relaxing it with the learned potential PET-OMat"}, "ground_state": {"method": "r²SCAN+U", "program": "dft", "energy_above_hull_meV_per_atom": 40, "magnetic_order": "ferrimagnetic"}, "notes_on_the_results": {"notes": ["The longitudinal e is largest in size along (x, y, z) = (0.05, 0.73, 0.68), at +4.00 C/m². Of that, −0.10 comes from the electrons with the atoms held, and +4.10 from the atoms' shifts.", "A plate's most nearly longitudinal thickness vibration has a coupling k² of up to 21.6%, with the plate's normal along (x, y, z) = (0.03, 0.55, 0.83). Along it, the static permittivity with the cell held is 35.8, and the stiffness against stretching is 168 GPa. A shear thickness vibration's k² is up to 21.5%, with the normal along (x, y, z) = (0.87, 0.47, 0.12). Its motion is along (x, y, z) = (−0.15, −0.04, 0.99), with an e of 2.57 C/m² in size and a stiffness at zero field of 53.4 GPa. The static permittivity along that normal is 51.0.", "In a film that its substrate holds in the plane, the transverse coefficient e₃₁,f, which is the charge on its faces for a stretch in the plane, is up to 2.71 C/m² in size, with the film's normal along (x, y, z) = (0.05, 1.00, 0.05). With that normal, e₃₁,f is −2.71 C/m² for a stretch along (x, y, z) = (0.99, −0.05, 0.12), against −0.66 for one across that. Of the −2.71, −0.12 comes from the electrons with the atoms held, and −2.59 from the atoms' shifts. The harvesting figure e₃₁,f²/ε is up to 12.7 GPa, with the normal along (x, y, z) = (0.05, 1.00, 0.08), where the film's relative permittivity is 65.0.", "In size, the largest longitudinal d is 33.6 pC/N, along (x, y, z) = (0.06, 0.84, 0.54). The largest voltage coefficient g of a plate with electrodes on its faces, which is d over the free crystal's permittivity, both along its normal, is 66.6 mV m/N, along (x, y, z) = (0.05, 0.69, 0.73). The largest shear coefficient of any cut is 62.1 pC/N in size, with the field along (x, y, z) = (0.56, 0.83, 0.00), and the shear in a plane that contains the field. The hydrostatic coefficient, which is the polarisation that an equal pressure on all sides gives, is 22.3 pC/N in size. For a field along the polar axis, in whichever sense gives the larger result, the least of the three principal strain coefficients is 2.5 pC/N, so the crystal swells in every direction.", "A comparison in PBEsol, with a U of 7 eV on Cu and 3.5 eV on Fe, on the crystal relaxed again, gave no result. In PBEsol+U the crystal has no gap, so it screens a steady field completely. That relaxation, and any run in PBEsol with phonons or Berry phases, count in this record's times, but not in its values.", "The remaining notes are on the crystal's structure and ground state.", "The crystal has moments on Cu, which has no U, and in our tests on such compounds the gap in r²SCAN+U was typically a third of HSE06's."]}, "run_times": {"this_property": ["r²SCAN+U finite-difference Γ-point phonons with their ground state (10 atoms, 7×7×7 k-mesh, spin-polarised): 15 s on one H100 GPU.", "r²SCAN+U single point with Berry-phase polarisation, 20 runs (10 atoms, spin-polarised): from 22 s (7×7×7 k-mesh) to 4.6 min (8×8×8 k-mesh) on 4 vCPUs, summing to 27 min.", "r²SCAN+U single point with Berry-phase polarisation, 5 runs (10 atoms, 7×7×7 k-mesh, spin-polarised): 26 to 47 s each on 16 vCPUs, summing to 3.0 min.", "r²SCAN+U single point with Berry-phase polarisation (10 atoms, 8×8×8 k-mesh, spin-polarised): 5 s on one H100 GPU.", "HSE06 single point (10 atoms, 4×4×4 k-mesh, spin-polarised): 18 s on 16 vCPUs (AMD EPYC).", "HSE06 DFPT permittivity and Born charges with their ground state (10 atoms, 4×4×4 k-mesh, further k-points of its own for the field's response, spin-polarised): 4.5 min on 16 vCPUs (AMD EPYC).", "PBEsol+U single point, 13 runs (10 atoms, spin-polarised): from 5 s (50 k-points, light settings) to 71 s (9×9×9 k-mesh) on 4 vCPUs, summing to 3.5 min.", "PBEsol+U search for the lowest filling of the orbitals, 2 runs (10 atoms, 3×3×3 k-mesh, spin-polarised, light settings): 3 to 7 s each on 4 vCPUs (Intel Xeon 6975P-C).", "PBEsol+U relaxation, 2 runs (10 atoms, spin-polarised): 17 s (162 k-points, 7 steps) and 33 s (7×7×7 k-mesh, 2 steps) on 4 vCPUs.", "PBEsol+U single point with band energies (10 atoms, 9×9×9 k-mesh, bands at 294 k-points, spin-polarised): 31 s on 16 vCPUs (AMD EPYC).", "PBEsol+U single point with band energies, 5 runs (10 atoms, 9×9×9 k-mesh, spin-polarised): from 23 s (bands at 30 k-points) to 2.0 min (bands at 74 k-points) on 4 vCPUs, summing to 7.4 min.", "Together these used 4.8 vCPU-hours and 20 s of an H100."]}}